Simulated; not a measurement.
{"formula": "CuAlGeS4", "space_group": "I-4", "property": "point defect", "of": {"defect": "Si on Al's site"}, "method": {"name": "HSE06 supercell at one k-point, with the atoms held where r²SCAN left them after a search in PBEsol, and corrected for its size", "program": "VASP 6.6.1, with our DFT code for the band gap and the permittivities, and pydefect 0.10.1 for the correction"}, "notes": ["Charges from +1 to −3 were calculated, in a supercell of 56 atoms whose images lie 10.7 Å apart. There, at one mean-value k-point, away from Γ, VASP relaxed 17 defect structures with PBEsol, and then, with r²SCAN, the best at each charge that the defect held. A relaxation stops, often at its first step in the second functional, once it is predicted to gain under 4 meV more in the first or 8 meV in the second, and that gain is counted. One that runs out of steps may have up to 50 meV left. The size correction (after Kumagai and Oba) uses a static permittivity of 7.8 to 9.2 by axis.", "VASP then ran HSE06 on six of the defect's structures and on the perfect cell, with the atoms held. Those are the states that were stable in r²SCAN or might become so, and the hybrid hasn't tested any other charge. The valence-band top is the perfect cell's highest level, moved by r²SCAN's step from its k-point to the true top, and the gap of 3.0 eV is HSE06's by our DFT code.", "Only the nearest neighbours are listed, so longer bonds may be left out.", "The remaining notes are on the crystal's structure and ground state.", "r²SCAN puts Cu's and Ag's filled d levels too high, so such a compound's gap is typically 0.6 to 1.1 eV too narrow, and can close."], "caution": "Some of these results are doubtful; see the notes after them.", "values": {"host_band_gap_eV": 2.97, "stable_charges": [1, -1, -2, -3], "further_charges_may_be_stable": true, "transition_levels": [{"charges": "+1/-1", "above_valence_band_eV": 2.3, "below_conduction_band_eV": 0.67}, {"charges": "-1/-2", "above_valence_band_eV": 2.89, "below_conduction_band_eV": 0.09}, {"charges": "-2/-3", "above_valence_band_eV": 2.89, "below_conduction_band_eV": 0.08}]}, "structure": {"cell": {"a": 5.338, "c": 10.031}, "sites": [["Cu", "2a", 0, 0, 0], ["Al", "2b", 0, 0, 0.5], ["Ge", "2c", 0, 0.5, 0.25], ["S", "8g", 0.2452, 0.2498, 0.3719]], "relaxed_in": "r²SCAN", "starting_structure": "a calculated one, made by putting other elements into a structure from the Materials Project or the Crystallography Open Database and relaxing it with the learned potential PET-OMat"}, "ground_state": {"method": "r²SCAN", "program": "our DFT code", "energy_above_hull_meV_per_atom": 0, "magnetic_order": "none"}, "notes_on_the_results": {"notes": ["As the Fermi level rises through the gap, the defect's charge goes from +1 to −1, then −2, then −3. (+1/−1) lies 2.30 eV above the valence-band top and 0.67 eV below the conduction-band bottom. It takes more than one electron at once, but there the charge 0 lies 0.02 eV higher, so near that a negative U isn't shown. (−1/−2) lies 2.89 eV above the valence-band top and 0.09 eV below the conduction-band bottom. (−2/−3) lies 2.89 eV above the valence-band top and 0.08 eV below the conduction-band bottom.", "Counting from the valence-band top, the study from r²SCAN's energies, in the same gap, has (+1/0) at 2.12 eV; (0/−1) unsettled at 2.39 eV; (−1/−2) at 2.78 eV; (−2/−3) at 2.91 eV. That study's energy at a charge of 0 isn't plain r²SCAN's, whose self-interaction tends to spread a carrier. The trapped electron's energy is taken from its orbital, as calculated in the same structure without that carrier. Not all of that study's levels are settled.", "At a charge of +1, it has 4 S at 2.16 Å, where Al had 4 S at 2.27 Å. At a charge of −1, it has 4 S at 2.06 to 2.21 Å, where Al had 4 S at 2.27 Å. At a charge of −2, with one unpaired electron and 65% of the atoms' spin on one Ge and two S, it has 4 S at 2.08 to 2.21 Å, where Al had 4 S at 2.27 Å, and lies 0.3 Å off the site. At a charge of −3, it has 4 S at 2.04 to 2.21 Å, where Al had 4 S at 2.27 Å.", "With self-interaction taken out, the study in r²SCAN traps an electron 0.85 eV from the conduction-band bottom, at a charge of 0. Methods can differ by half an eV or more on such a carrier, even on one structure.", "That near the conduction-band bottom, and at so high a charge, (−1/−2) and (−2/−3) may not lie in the gap at all, given the error of the correction for the cell's size.", "The charge −2 is stable by only 0.01 eV, which is within this method's error, so it may not be stable at all. In the study in r²SCAN, the last electron at a charge of −2 and −3 is bound hardly more deeply, if at all, than one that traps itself in the perfect crystal, which gains perhaps 0.16 eV with its self-interaction avoided. So it may belong or pass to the host, and those charges may not be stable. HSE06 often makes so wide a gap too narrow, by a few tenths of an eV or, in the widest, by over 2 eV, so levels may lie further from one edge or both than is given, and one just inside the true gap may be missed."], "on_the_method": {"known_error": "Twenty donors' levels were 0.13 eV from measured ones on average, but the eight deeper than 0.1 eV were 0.3 off and the worst 1.2."}}, "run_times": {"this_property": ["Our DFT code, r²SCAN single point (7 atoms, 75 k-points): 5 s on 4 vCPUs (AMD EPYC).", "Our DFT code, HSE06 single point with band energies (7 atoms, 75 k-points, bands at 5 k-points): 46 s on 16 vCPUs (AMD EPYC).", "Our DFT code, r²SCAN single point with band energies (7 atoms, 128 k-points, bands at 4 k-points): 8 s on 4 vCPUs (Intel Xeon).", "Our DFT code, r²SCAN DFPT Γ-point phonons, permittivity and Born charges with their ground state (7 atoms, 5×5×5 k-mesh, further k-points of its own for the field's response): 20 s on 16 vCPUs (AMD EPYC).", "pydefect, finite-size charge corrections, 26 runs: 2 to 3 s each on 4 vCPUs (AMD EPYC), summing to 64 s.", "Its runs, timed or not, include those on the perfect crystal, and the semilocal search for the defect's structures."]}}